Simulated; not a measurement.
{"formula": "Zr2PdBe2", "space_group": "P4/mbm", "property": "orbital make-up of the electronic states", "method": {"name": "r²SCAN, with Löwdin's projections of the states", "program": "our DFT code", "known_error": "In our tests on 61 crystals, our DFT code and VASP agreed within 0.05 eV on a centre and 1 point on a share nine times in ten, but another choice of orbitals often changes a share by 10 to 60% of itself, and typically moves a centre by 0.1 eV, or by 0.3 for an early metal's d and 0.7 for a metal's p."}, "notes": ["Our DFT code projects the states on free atoms' orbitals, made orthogonal by Löwdin's method, and our own script averages over energy, so counts and shares are approximate.", "A shell's centre is the mean energy of the middle 80% of its filled states, over all its element's atoms, and its marks are the means around their 10% and 90% points. Its count includes its share of the bonds, so a formally empty shell has one too.", "Energies are from the Fermi level, and states are counted down to −12 eV, or −17 for Zr 4d. A shell may have gaps between its marks, so its centre is a mean and needn't be a level. Weight in a distant band can pull a mark far out, and the centre too.", "Densities of states are of both spins, and are converged to about 5%, except beside narrow peaks and in dips. Those at the Fermi level are averaged over about 0.1 eV, so beside a steep edge they take in its tail.", "The rest of the states lies in shells that aren't named, such as most elements' outer s, or in no orbital, as between the atoms. Most metals' empty p shells aren't projected on, so their neighbours' counts and shares take in part of that weight."], "structure": {"cell": {"a": 6.423, "c": 3.718}, "sites": [["Zr", "4g", 0.1727, 0.6727, 0], ["Pd", "2b", 0, 0, 0.5], ["Be", "4h", 0.3774, 0.8774, 0.5]], "relaxed_in": "r²SCAN", "starting_structure": "a calculated one from the Open Quantum Materials Database"}, "values": {"filled_shells": {"Zr 4d": {"electrons_per_atom": 2.9, "centre_eV": -1.73, "lower_mark_eV": -4.4, "upper_mark_eV": -0.3}, "Pd 4d": {"electrons_per_atom": 9.1, "centre_eV": -3.57, "lower_mark_eV": -4.4, "upper_mark_eV": -2.3}}, "states_at_the_fermi_level_per_eV_per_atom": 0.63, "mean_states_per_eV_per_atom_in_ranges_from_the_fermi_level": {"−1.5 to 0 eV": 0.8, "−0.3 to 0 eV": 0.69, "0 to 0.3 eV": 0.52, "0 to 1.5 eV": 0.55}, "shares_at_the_fermi_level_percent": {"Zr 4d": 59, "Pd 4d": 7, "the rest": 34}, "states_at_the_fermi_level_per_eV_per_atom_of_its_element": {"Zr 4d": 0.93, "Pd 4d": 0.21}}, "ground_state": {"method": "r²SCAN", "program": "our DFT code", "energy_above_hull_meV_per_atom": 0, "magnetic_order": "none"}, "notes_on_the_results": {"notes": ["Within 1.5 eV of the Fermi level the density of states, per eV and atom and averaged over about 0.1 eV, is highest (1.19) at −0.50 eV. It stays above half of that from −1.33 to +0.08 eV. Within 1.5 eV of the Fermi level it is lowest (0.38) at +0.30 eV."]}, "run_times": {"this_property": ["Our DFT code, r²SCAN single point with density of states (10 atoms, 360 k-points, 1,800-point k-mesh for the density of states): 14 s on 16 vCPUs (Intel Xeon)."]}}